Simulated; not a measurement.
{"formula": "MgO", "crystal": "MgO", "space_group": "Fm-3m", "property": "how much a point defect lowers the lattice thermal conductivity", "of": {"defect": "As on O's site", "site": "4b (0.5, 0.5, 0.5)", "charge": 0, "unpaired_electrons": 1, "guest's_distance_from_that_site_in_r²SCAN_Å": 0.0, "masses_amu": {"As": 74.9, "O": 16.0}, "1e20_per_cm3_as_percent_of_the_atoms": 0.092}, "series": ["Defects on O's site in MgO, at a charge of 0, as scatterers of heat", "As on O's site in MgO, at each charge, as a scatterer of heat", "As on O's site in different crystals, at a charge of 0, as a scatterer of heat"], "method": {"programs": "VASP 6.6.1 for the forces, phono3py 4.13 for three-phonon scattering and the Boltzmann equation, FourPhonon 1.3 for four-phonon scattering, and our own scripts for the sum over the three lowest branches, isotope scattering (by Tamura's formula), relaxations, force constants and T-matrix", "steps": ["The defect's spin and starting structure were taken from a separate search of ours in VASP, among several structures. By that search's energies in r²SCAN, set against HSE06's band edges, this is its stable charge for Fermi levels from 2.58 to 3.52 eV above the valence-band top, in a gap of 6.54 eV.", "It was relaxed in r²SCAN in supercells of 64 and 216 sites, and from r²SCAN's structure in HSE06 and in PBEsol in 64, each at that method's own lattice constants, with its spin held. Since one k-point can distort a defect in the small supercell, r²SCAN relaxed it there with 4 symmetric ones, and the force that one alone then leaves was taken out of the other two methods' relaxations. Its distances and stretching constants are given for the large supercell in r²SCAN, and for the small one in the other two. ", "In each of those, force constants were calculated for the guest and its first neighbours, and for any far-moved or spin-bearing atoms and their neighbours, by moves of ±0.02 Å, with symmetry used for equivalent atoms. In r²SCAN's small supercell that was done for the nearest 19 atoms, out to about the second neighbours, and every method takes the outer ones' part from there. HSE06 and PBEsol take the change from the small supercell to the large one from r²SCAN. Further out, to about 8 Å, the change in the force constants comes from the defect's strain and the pure crystal's third-order constants.", "Each phonon's rate of scattering is the T-matrix's, which holds to all orders for one defect in an endless crystal (after Mingo and others, 2010). It's averaged over the defect's orientations, multiplied by the concentration, and added to the phonon's other rates. A rate that is given for a frequency is a weighted mean over the phonons within about 12% of it, each scaled to it as the fourth power (or within about 20% and as the square, for the pure crystal's). So near a sharp resonance it can be far from the rate at that very frequency. Mass and bonds interfere, so their separate parts don't add up to the whole. A resonance here is a frequency at which one scattering channel's phase shift rises through an odd multiple of π/2, where that channel scatters as strongly as it can. It may be sharp or very broad, and is counted only if the shift goes on by at least 0.1π before it falls back. The shifts are found with the crystal's spectrum smoothed over about 0.2% of its highest frequency, so a resonance that needs a sharper feature of that spectrum, such as a flat band's edge, isn't counted. In 200 tests on coarser grids of frequencies and wavevectors, 96% gave the same result within 3%. In the others the lowest resonance moved by up to 60%, or was found on only one grid.", "The pure crystal was relaxed in each method, at 0 K and with no thermal expansion. HSE06's was relaxed in r²SCAN with the hybrid's change in the forces and stress added, as found in a supercell of 64 atoms.", "Its harmonic force constants come from moving each atom by ±0.02 Å, in r²SCAN in a supercell of 216 atoms. HSE06's and PBEsol's are those, plus the method's own difference from r²SCAN in 64 atoms. Each supercell has one k-point, away from Γ, and a cutoff of 420 eV. The dipoles' long-range part has VASP's Born charges in PBEsol, and the electronic permittivity in r²SCAN from our DFT code. It's multiplied by 1.01 in HSE06 and 0.92 in PBEsol, as fitted to their distant force constants.", "Its third- and fourth-order constants were fitted to the forces in small, randomly shaken supercells, in r²SCAN and in PBEsol. HSE06 has no fit of its own. It takes r²SCAN's, with the third order multiplied by 0.98, the ratio of the two methods' cubic forces in one shaken supercell.", "The conductivity is the lattice's alone, with three-phonon, four-phonon and natural isotope scattering, and is a mean over directions unless one is named. Relaxation times were summed over a mesh of 29,791 wavevectors, except in the three lowest branches, which our own script summed over 6,000 distinct ones that crowd towards Γ. There the three- and four-phonon rates are interpolated, with the three-phonon ones near Γ calculated on meshes two and four times as fine. For longer waves than were calculated, both are taken to fall as the square of the frequency. What the full solution of the Boltzmann equation adds to the relaxation times' result was taken from a mesh of 9,261 wavevectors, and the tunnelling between branches was added."], "known_error": "This method missed our pass mark against measurements at 300 K. For 11 impurities that give few free carriers, r²SCAN's added thermal resistivity is typically off by a factor of 1.6, either way, where the mark was 1.5. The worst three are off by 2.5 to 3, and the conductivity itself typically by 22%. Of 21 pairs of their samples that differ clearly, 15 are in the right order. A twelfth impurity gave no result. No oxide is in that check. The change in the force constants is cut off beyond the nearest atoms, in every method alike. Against r²SCAN's own forces for a frozen sound wave, on ten dopants, that put the bonds' part of the scattering off by about 10% in the middle of the acoustic band, and by a typical factor of 1.5 (2.7 at worst) at the lowest frequencies tested, either way. Against published calculations of 12 defects, r²SCAN's added resistivity is within 40% for nine. For three shallow dopants it's about two to four times smaller than theirs, which we haven't explained."}, "results": {"r²SCAN": {"mean_conductivity_at_300_K_W_per_m_K": {"pure": 50.4, "1e17 per cm³": 50.3, "1e18 per cm³": 49.8, "1e19 per cm³": 45.8, "1e20 per cm³": 30.0, "1e21 per cm³": 11.2}, "defects_per_cm3_that_lower_it_by": {"a tenth": 1.1e+19, "half": 1.7e+20}, "with_1e20_defects_per_cm3": {"fall_at_300_K_percent": 40, "added_thermal_resistivity_at_300_K_m_K_per_kW": 13, "conductivity_at_300_K_with_part_of_the_scattering_W_per_m_K": {"the change of mass alone": 41.7, "the change of the bonds alone": 29.8}, "other_conductivities_W_per_m_K": {"at 200 K": {"pure": 81.8, "with_defects": 39.6}, "at 400 K": {"pure": 36.0, "with_defects": 24.2}, "at 600 K": {"pure": 22.3, "with_defects": 17.0}, "with boundaries that limit free paths to 20 nm, at 300 K": {"pure": 19.7, "with_defects": 14.1}, "with boundaries that limit free paths to 100 nm, at 300 K": {"pure": 32.9, "with_defects": 20.2}, "with boundaries that limit free paths to 1000 nm, at 300 K": {"pure": 44.2, "with_defects": 25.6}}, "below_which_half_of_the_heat_is_carried_by_relaxation_times_at_300_K": {"frequency_THz": {"pure": 6.9}, "free_path_nm": {"pure": 33}}, "mean_scattering_rates_of_phonons_at_300_K_per_ns": {"2 THz": {"by_the_defects": 2.6, "by_their_mass_alone": 0.62, "by_their_bonds_alone": 2.1, "in_the_pure_crystal": 55}, "3 THz": {"by_the_defects": 19, "by_their_mass_alone": 4.3, "by_their_bonds_alone": 16, "in_the_pure_crystal": 140}, "4 THz": {"by_the_defects": 110, "by_their_mass_alone": 24, "by_their_bonds_alone": 82, "in_the_pure_crystal": 300}, "6 THz": {"by_the_defects": 290, "by_their_mass_alone": 180, "by_their_bonds_alone": 400, "in_the_pure_crystal": 330}, "8 THz": {"by_the_defects": 200, "by_their_mass_alone": 33, "by_their_bonds_alone": 210, "in_the_pure_crystal": 370}, "12 THz": {"by_the_defects": 280, "by_their_mass_alone": 18, "by_their_bonds_alone": 280, "in_the_pure_crystal": 540}}}, "lowest_resonance": {"frequency_THz": 4.5}, "the_guest's_neighbours": [{"to": "6 Mg", "distance_Å": 2.33, "stretching_constant_eV_per_Å2": 9.7}], "O's_neighbours_in_the_pure_crystal": [{"to": "6 Mg", "distance_Å": 2.1, "stretching_constant_eV_per_Å2": 1.4}], "principal_stiffnesses_against_moving_that_atom_alone_eV_per_Å2": {"As": [19.1, 23.2, 23.2], "O in the pure crystal": [12.7, 12.7, 12.7]}}, "HSE06": {"mean_conductivity_at_300_K_W_per_m_K": {"pure": 51.2, "1e17 per cm³": 51.2, "1e18 per cm³": 50.6, "1e19 per cm³": 46.5, "1e20 per cm³": 30.3, "1e21 per cm³": 11.2}, "defects_per_cm3_that_lower_it_by": {"a tenth": 1.1e+19, "half": 1.6e+20}, "with_1e20_defects_per_cm3": {"fall_at_300_K_percent": 41, "added_thermal_resistivity_at_300_K_m_K_per_kW": 13, "conductivity_at_300_K_with_part_of_the_scattering_W_per_m_K": {"the change of mass alone": 42.5, "the change of the bonds alone": 30.2}, "other_conductivities_W_per_m_K": {"at 200 K": {"pure": 83.3, "with_defects": 39.9}, "at 400 K": {"pure": 36.7, "with_defects": 24.5}, "at 600 K": {"pure": 22.6, "with_defects": 17.3}, "with boundaries that limit free paths to 20 nm, at 300 K": {"pure": 19.8, "with_defects": 14.1}, "with boundaries that limit free paths to 100 nm, at 300 K": {"pure": 33.2, "with_defects": 20.2}, "with boundaries that limit free paths to 1000 nm, at 300 K": {"pure": 44.8, "with_defects": 25.8}}, "below_which_half_of_the_heat_is_carried_by_relaxation_times_at_300_K": {"frequency_THz": {"pure": 6.8}, "free_path_nm": {"pure": 34}}, "mean_scattering_rates_of_phonons_at_300_K_per_ns": {"2 THz": {"by_the_defects": 2.8, "by_their_mass_alone": 0.63, "by_their_bonds_alone": 2.3, "in_the_pure_crystal": 53}, "3 THz": {"by_the_defects": 20, "by_their_mass_alone": 4.4, "by_their_bonds_alone": 17, "in_the_pure_crystal": 130}, "4 THz": {"by_the_defects": 130, "by_their_mass_alone": 24, "by_their_bonds_alone": 90, "in_the_pure_crystal": 290}, "6 THz": {"by_the_defects": 330, "by_their_mass_alone": 180, "by_their_bonds_alone": 440, "in_the_pure_crystal": 330}, "8 THz": {"by_the_defects": 200, "by_their_mass_alone": 32, "by_their_bonds_alone": 210, "in_the_pure_crystal": 370}, "12 THz": {"by_the_defects": 280, "by_their_mass_alone": 19, "by_their_bonds_alone": 280, "in_the_pure_crystal": 540}}}, "lowest_resonance": {"frequency_THz": 4.4}, "the_guest's_neighbours": [{"to": "6 Mg"}], "O's_neighbours_in_the_pure_crystal": [{"to": "6 Mg", "distance_Å": 2.1, "stretching_constant_eV_per_Å2": 1.3}], "principal_stiffnesses_against_moving_that_atom_alone_eV_per_Å2": {"As": [18.5, 22.6, 22.6], "O in the pure crystal": [12.8, 12.8, 12.8]}}, "PBEsol": {"mean_conductivity_at_300_K_W_per_m_K": {"pure": 50.5, "1e17 per cm³": 50.5, "1e18 per cm³": 50.0, "1e19 per cm³": 45.8, "1e20 per cm³": 29.3}, "defects_per_cm3_that_lower_it_by": {"a tenth": 1.1e+19, "half": 1.5e+20}, "with_1e20_defects_per_cm3": {"fall_at_300_K_percent": 42, "added_thermal_resistivity_at_300_K_m_K_per_kW": 14, "conductivity_at_300_K_with_part_of_the_scattering_W_per_m_K": {"the change of mass alone": 41.9, "the change of the bonds alone": 29.1}, "other_conductivities_W_per_m_K": {"at 200 K": {"pure": 81.1, "with_defects": 38.0}, "at 400 K": {"pure": 36.2, "with_defects": 23.8}, "at 600 K": {"pure": 22.3, "with_defects": 16.8}, "with boundaries that limit free paths to 20 nm, at 300 K": {"pure": 20.0, "with_defects": 14.1}, "with boundaries that limit free paths to 100 nm, at 300 K": {"pure": 33.5, "with_defects": 20.1}, "with boundaries that limit free paths to 1000 nm, at 300 K": {"pure": 44.8, "with_defects": 25.3}}, "below_which_half_of_the_heat_is_carried_by_relaxation_times_at_300_K": {"frequency_THz": {"pure": 6.9}, "free_path_nm": {"pure": 30}}, "mean_scattering_rates_of_phonons_at_300_K_per_ns": {"2 THz": {"by_the_defects": 3.3, "by_their_mass_alone": 0.7, "by_their_bonds_alone": 2.7, "in_the_pure_crystal": 55}, "3 THz": {"by_the_defects": 24, "by_their_mass_alone": 5.1, "by_their_bonds_alone": 21, "in_the_pure_crystal": 150}, "4 THz": {"by_the_defects": 190, "by_their_mass_alone": 30, "by_their_bonds_alone": 100, "in_the_pure_crystal": 290}, "6 THz": {"by_the_defects": 320, "by_their_mass_alone": 160, "by_their_bonds_alone": 420, "in_the_pure_crystal": 310}, "8 THz": {"by_the_defects": 190, "by_their_mass_alone": 27, "by_their_bonds_alone": 190, "in_the_pure_crystal": 350}, "12 THz": {"by_the_defects": 280, "by_their_mass_alone": 20, "by_their_bonds_alone": 280, "in_the_pure_crystal": 550}}}, "lowest_resonance": {"frequency_THz": 4.2}, "the_guest's_neighbours": [{"to": "6 Mg"}], "O's_neighbours_in_the_pure_crystal": [{"to": "6 Mg", "distance_Å": 2.1, "stretching_constant_eV_per_Å2": 1.3}], "principal_stiffnesses_against_moving_that_atom_alone_eV_per_Å2": {"As": [17.6, 21.5, 21.5], "O in the pure crystal": [11.9, 11.9, 11.9]}}}, "structure": {"host": {"cell_in_Å": {"r²SCAN": {"a": 4.193}, "HSE06": {"a": 4.197}, "PBEsol": {"a": 4.208}}, "sites_in_r²SCAN": [["Mg", "4a", 0.0, 0.0, 0.0], ["O", "4b", 0.5, 0.5, 0.5]], "starting_structure": "a measured one from the Crystallography Open Database"}, "the_guest's_place_in_r²SCAN_as_fractions_of_the_cell": [0.5, 0.5, 0.5], "nearby_atoms_in_r²SCAN_in_Å_from_the_guest_with_x_along_a_and_y_in_the_plane_of_a_and_b": [["As", 0.0, 0.0, 0.0], ["Mg", 0.04, -0.04, -2.33], ["Mg", -0.04, -2.33, -0.04], ["Mg", 2.33, 0.04, -0.04], ["Mg", -0.04, 0.04, 2.33], ["Mg", -2.33, -0.04, 0.04], ["Mg", 0.04, 2.33, 0.04], ["O", -2.14, -0.01, -2.14], ["O", 0.01, 2.14, -2.14], ["O", 2.14, 0.01, 2.14], ["O", -0.01, -2.14, 2.14], ["O", 2.14, -2.14, -0.01], ["O", -2.14, 2.14, 0.01], ["O", 2.19, 2.19, 0.0], ["O", -2.19, -2.19, 0.0], ["O", 0.0, -2.19, -2.19], ["O", 2.19, 0.0, -2.19], ["O", -2.19, 0.0, 2.19], ["O", 0.0, 2.19, 2.19]]}, "notes": {"on all the methods": ["These values are for this defect alone, spread at random, with no clusters or precipitates. The higher concentrations may be far more than the crystal can dissolve.", "Scattering by the defect's spin, or by its hopping between equivalent distortions, is left out.", "Spin–orbit coupling is left out.", "In r²SCAN, the added resistivity at 1e20 per cm³ changes by 0.9% without the finest mesh of wavevectors, by relaxation times, and by 9.6% if the second neighbours' own force constants come from the strain alone.", "The pure crystal's own force constants and scattering rates were calculated once beforehand, in 138 core-hours, which the runs below leave out."], "on PBEsol": ["Its highest filled level lies only 0.30 eV below the lowest empty one of that spin. The force constants are sensitive to that gap, and phonons may also scatter by exciting the electrons, which is left out."]}, "run_times": ["r²SCAN relaxation in VASP, 3 runs (64 to 216 atoms): 683 to 1,946 s each on 32 vCPUs (AMD EPYC, Intel Xeon).", "r²SCAN relaxation in VASP (64 atoms): 61 s on 16 vCPUs (Intel Xeon).", "r²SCAN force constants in VASP (64 atoms): 1,169 s on 16 vCPUs (Intel Xeon).", "the change in the force constants, and the supercell's stability, 4 runs: 1 to 2 s each on 4 vCPUs (AMD EPYC, Intel Xeon).", "r²SCAN force constants in VASP, 2 runs (216 atoms): 3,475 to 3,889 s each on 32 vCPUs (AMD EPYC).", "the T-matrix, and the Boltzmann equation in phono3py, 3 runs: 343 to 497 s each on 16 vCPUs (AMD EPYC, Intel Xeon).", "the scattering's phase shifts, for any resonances, 3 runs: 66 to 80 s each on 16 vCPUs (AMD EPYC, Intel Xeon).", "HSE06 relaxation in VASP (64 atoms): 276 s on 16 vCPUs (AMD EPYC).", "HSE06 single point, with the orbitals' phases, in VASP (64 atoms): 173 s on 16 vCPUs (AMD EPYC).", "HSE06 force constants in VASP (64 atoms): 1,788 s on 16 vCPUs (AMD EPYC).", "PBEsol relaxation in VASP (64 atoms): 95 s on 16 vCPUs (Intel Xeon).", "PBEsol force constants in VASP (64 atoms): 287 s on 16 vCPUs (AMD EPYC)."]}